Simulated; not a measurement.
{"formula": "Rh", "space_group": "Fm-3m", "property": "relaxed structure and ground state", "method": {"name": "r²SCAN", "program": "VASP 6.6.1", "in_general": "The crystal is relaxed with density functional theory in VASP, a plane-wave PAW code, using r²SCAN, a meta-GGA functional, with spin. DFT starts from a learned potential's guess (PET-MAD or PET-OMat) where that lies near the starting structure, and from the starting structure too where the guess goes far. A few collinear magnetic orders are tried wherever a moment survives, and the relaxation keeps the starting symmetry unless such an order lowers it. All this is at 0 K, for perfectly ordered crystals, without zero-point energy, spin–orbit coupling, a Hubbard U or long-range dispersion forces. VASP gives the energies, forces and stresses, and our own optimiser moves the atoms and the cell, with the stress corrected for the finite cutoff."}, "values": {"volume_Å3_per_atom": 13.72, "density_g_per_cm3": 12.45, "formation_energy_eV_per_atom": -0.002, "cohesive_energy_eV_per_atom": 5.42, "band_gap_eV": 0.0, "magnetic_order": "none"}, "structure": {"cell": {"a": 3.801}, "sites": [["Rh", "4a", 0, 0, 0]], "relaxed_in": "r²SCAN", "starting_structure": "a measured one from the Crystallography Open Database", "before_relaxation": {"space_group": "Fm-3m", "cell": {"a": 3.803}, "sites": [["Rh", "4a", 0, 0, 0]]}}, "measured": ["Measured at an unlisted temperature: a = 3.803 Å (Wyckoff, Crystal Structures, volume 1, 1963; COD 9008482). The relaxed volume is 0.2% smaller."], "notes_on_the_results": {"notes": ["Relaxed Rh: space group Fm-3m, 1 atom in the primitive cell, 13.72 Å³ per atom, 12.45 g/cm³", "Neighbours: Rh has 12 Rh at 2.69 Å [cuboctahedron].", "Formation energy: −0.002 eV per atom, from fcc Rh (space group Fm-3m).", "Magnetism: no moments. No lower state came from starting with parallel or opposed spins.", "Band gap (r²SCAN): none, so it is a metal. The density of states at the Fermi level, averaged over about 0.1 eV, is 1.23 per eV per atom."]}, "run_times": {"this_calculation": ["VASP, r²SCAN single point, 5 runs (light settings): from 24 s (1 atom, 7×7×7 k-mesh, spin-polarised) to 85 s (2 atoms, 1,372 k-points, spin-polarised) on 4 vCPUs, summing to 3.9 min.", "The learned potential PET-OMat, finite-difference Hessian to precondition DFT's relaxation, 2 runs (1 atom): 9 to 14 s each on 4 vCPUs (Intel Xeon).", "VASP, r²SCAN relaxation, 2 runs (1 atom, 2 steps): 38 s (15×15×15 k-mesh) and 40 s (20×20×20 k-mesh) on 4 vCPUs.", "VASP, r²SCAN single point with band energies (1 atom, 15×15×15 k-mesh, bands at 256 k-points): 22 s on 4 vCPUs (Intel Xeon).", "Together these used 24 vCPU-minutes."]}}